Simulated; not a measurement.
{"formula": "Ag5Au6Zn", "space_group": "Cmmm", "property": "plasma frequency and Fermi velocity", "method": {"name": "r²SCAN", "program": "The DFT code and BoltzTraP2 26.3.1", "known_error": "In our tests on 28 metals, its plasma frequencies missed the measured ones by 13% in the median and were mostly too high, most of all in the magnets Fe and FeSn, at 1.7 and 2.6 times the measured."}, "notes": ["BoltzTraP2 interpolated the bands from 1224 irreducible k-points. The sums over the Fermi surface are at 300 K, without spin–orbit coupling. The plasma frequency is Drude's, unscreened. All electrons are taken to have one mean free path λ, which isn't calculated. Correlations that make electrons heavier are left out."], "structure": {"cell": {"a": 4.065, "b": 12.314, "c": 8.196}, "sites": [["Ag", "2a", 0, 0, 0], ["Ag", "4i", 0, 0.3337, 0], ["Ag", "4j", 0, 0.3343, 0.5], ["Au", "4l", 0, 0.5, 0.2593], ["Au", "8n", 0, 0.1649, 0.2531], ["Zn", "2d", 0, 0, 0.5]], "relaxed_in": "r²SCAN", "starting_structure": "a calculated one from the Alexandria database"}, "values": {"plasma_frequency_eV": 7.67, "rms_fermi_velocity_1e5_m_per_s": 11.9, "resistivity_times_mean_free_path_1e-16_ohm_m2": 10.6, "lowest_plasma_frequency_eV": 7.59, "highest_plasma_frequency_eV": 7.71, "resistivity_times_mean_free_path_along_best_axis_1e-16_ohm_m2": 10.4, "resistivity_times_mean_free_path_along_worst_axis_1e-16_ohm_m2": 10.6}, "ground_state": {"method": "r²SCAN", "program": "dft", "energy_above_hull_meV_per_atom": 12, "magnetic_order": "none"}, "notes_on_the_results": {"notes": ["The plasma frequency is 7.71 eV along b, 7.70 along c and 7.59 along a, with a root mean square of 7.67. On their own k-mesh, these sums have 0.27 states per eV and atom at the Fermi level.", "The resistivity times λ is 10.4 × 10⁻¹⁶ Ω m² along a, 10.6 along c and 10.6 along b, with a harmonic mean of 10.6.", "The remaining notes are on the crystal's structure and ground state.", "The crystal's relaxation began in space group P2/m with 12 atoms in the primitive cell, and ended within 0.03 Å of the higher symmetry of space group Cmmm."]}, "run_times": {"this_property": ["r²SCAN single point with band energies, 8 runs (12 atoms, 240 k-points): from 11 s (bands at 81 k-points) to 31 s (bands at 320 k-points) on 16 vCPUs (AMD EPYC), summing to 3.3 min.", "BoltzTraP2, band interpolation and Boltzmann transport, 4 runs (12 atoms, 7 bands): from 12 s (81 irreducible k-points) to 16 s (1,224 irreducible k-points) on 4 vCPUs (AMD EPYC), summing to 52 s.", "Together these used 57 vCPU-minutes."]}}